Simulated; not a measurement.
{"formula": "Dy2CuGe6", "space_group": "Amm2", "property": "surface energy and work function", "of": {"face": "(1 0 0)", "terminations": ["CuGe4, with Dy2Ge2 at 2.04 Å beneath it as cut", "Dy2Ge2, with CuGe4 at 2.04 Å beneath it as cut"]}, "method": {"name": "r²SCAN on a slab", "program": "our DFT code", "known_error": "In our r²SCAN tests, work functions were 0.2 eV too low on average and up to 0.7 (37 faces of 16 crystals), and five elements' mean surface energies within 21% of measurement; compounds' are untested."}, "notes": ["The surface stress is rough: in our test on one face of a metal, it went from 0.8 to 1.9 N/m with the mesh and the thickness.", "The cut breaks 18.8 Dy–Ge (2.99 to 3.34 Å), 4.7 Dy–Cu (3.09 Å), 4.7 Ge–Ge (2.86 Å) and 2.3 Cu–Ge (2.40 Å) bonds per nm², for the two new faces together.", "The slab's two sides differ, so its energy and stress are their means, and any pair of numbers is in the order of the terminations.", "The slab is bare and stoichiometric. A learned potential (PET-OMat) chose its cut and starting positions, from which r²SCAN relaxed it, with its middle held. A reconstruction may have been missed, and no other thickness was tried.", "The remaining notes are on the crystal's structure and ground state.", "Dy is calculated as trivalent, with its 4f electrons held in the core, so their moment and levels are left out. Its PAW file is pslibrary's, regenerated with an added f projector that was set by agreement with VASP."], "structure": {"cell": {"a": 4.073, "b": 4.004, "c": 21.279}, "sites": [["Dy", "2a", 0, 0, 0], ["Dy", "2a", 0, 0, 0.3341], ["Cu", "2b", 0.5, 0, 0.5555], ["Ge", "2a", 0, 0, 0.615], ["Ge", "2a", 0, 0, 0.7305], ["Ge", "2b", 0.5, 0, 0.1155], ["Ge", "2b", 0.5, 0, 0.2315], ["Ge", "2b", 0.5, 0, 0.4471], ["Ge", "2b", 0.5, 0, 0.8759]], "relaxed_in": "r²SCAN", "starting_structure": "a calculated one from the Materials Project", "slab": {"atoms": 27, "thickness_A": 12.2, "surface_cell": {"a": 4.0, "b": 10.83, "gamma": 100.7}}}, "values": {"mean_surface_energy_J_per_m2": 1.18, "work_function_eV": [4.89, 3.74], "mean_tensile_surface_stress_averaged_over_directions_N_per_m": 0.9, "outer_atoms_move_out_from_slab_middle_A": [{"Cu": 0.02, "Ge": {"least": -0.39, "greatest": 0.12}}, {"Dy": -0.08, "Ge": {"least": -0.14, "greatest": 0.2}}]}, "ground_state": {"method": "r²SCAN", "program": "our DFT code", "energy_above_hull_meV_per_atom": 59, "magnetic_order_without_4f_moments": "none"}, "run_times": {"this_property": ["The learned potential PET-OMat, first guess at the structure, which DFT may not use (9 atoms): 6 s on 4 vCPUs (AMD EPYC).", "The learned potential PET-OMat, screening and relaxations of candidate slabs, 4 runs (at most 112 atoms): from 28 s (1 face) to 7.1 min (14 faces) on 16 vCPUs, summing to 9.0 min.", "Our DFT code, r²SCAN relaxation in a fixed cell, 5 runs (cell with vacuum): from 22 s (9 atoms, 81 k-points, 5 steps) to 4.3 min (54 atoms, 20 k-points, 7 steps) on 16 vCPUs (Intel Xeon), summing to 9.1 min.", "Our DFT code, r²SCAN single point, 7 runs: from 36 s (9 atoms, 1,190 k-points) to 3.1 min (27 atoms, 70 k-points, cell with vacuum) on 16 vCPUs (Intel Xeon), summing to 10 min.", "Our DFT code, r²SCAN single point, 2 runs (9 atoms, 196 k-points, cell with vacuum): 43 to 44 s each on 4 vCPUs (Intel Xeon).", "Together these used 7.7 vCPU-hours.", "These runs were for 5 cuts of its faces together."]}}